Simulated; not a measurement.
{"formula": "IrSi3As2", "space_group": "P1", "property": "infrared spectrum", "method": {"name": "r²SCAN, from the harmonic vibrations at Γ and the Born charges", "program": "dft", "known_error": "In our tests of r²SCAN on 200 measured infrared and Raman lines of 41 crystals, half of the frequencies were within 1.6% and nine in ten within 7%, soft ones worst, but no intensity was compared with a measurement."}, "notes": ["By symmetry, the optical modes are 33A, seen in both Raman and infrared spectra.", "Only a few kinds of bond are examined in naming a mode's motion, so it may also stretch others.", "The lines are at their harmonic, transverse frequencies. Stability away from Γ wasn't calculated. Intensities are areas, averaged over directions and for a mole of the formula as it's written. A relative one has the largest as 100. Only the main shares of the kinetic energy are given.", "The values leave out spin–orbit coupling."], "values": {"infrared_active_lines": 33, "strongest_line_cm-1": 442, "its_intensity_km_per_mol": 205, "total_intensity_km_per_mol": 1526, "highest_polar_longitudinal_frequency_cm-1": 518, "lines": [{"frequency_cm-1": 109, "symmetry": "A", "relative_intensity": 0, "raman_active": true, "kinetic_energy": "Ir 70%, As 20%"}, {"frequency_cm-1": 123, "symmetry": "A", "relative_intensity": 0, "raman_active": true, "kinetic_energy": "Ir 53%, As 34%"}, {"frequency_cm-1": 128, "symmetry": "A", "relative_intensity": 0, "raman_active": true, "kinetic_energy": "As 44%, Ir 40%, Si 16%"}, {"frequency_cm-1": 134, "symmetry": "A", "relative_intensity": 10, "raman_active": true, "kinetic_energy": "As 53%, Ir 31%, Si 16%"}, {"frequency_cm-1": 147, "symmetry": "A", "relative_intensity": 8, "raman_active": true, "kinetic_energy": "Ir 69%, As 22%"}, {"frequency_cm-1": 151, "symmetry": "A", "relative_intensity": 14, "raman_active": true, "kinetic_energy": "As 54%, Ir 32%"}, {"frequency_cm-1": 157, "symmetry": "A", "relative_intensity": 12, "raman_active": true, "kinetic_energy": "As 68%, Ir 18%"}, {"frequency_cm-1": 162, "symmetry": "A", "relative_intensity": 1, "raman_active": true, "kinetic_energy": "As 70%, Si 24%"}, {"frequency_cm-1": 168, "symmetry": "A", "relative_intensity": 3, "raman_active": true, "kinetic_energy": "As 77%"}, {"frequency_cm-1": 178, "symmetry": "A", "relative_intensity": 7, "raman_active": true, "kinetic_energy": "As 65%, Si 18%, Ir 17%"}, {"frequency_cm-1": 182, "symmetry": "A", "relative_intensity": 4, "raman_active": true, "kinetic_energy": "As 69%, Si 24%"}, {"frequency_cm-1": 193, "symmetry": "A", "relative_intensity": 9, "raman_active": true, "kinetic_energy": "As 68%, Si 17%"}, {"frequency_cm-1": 193, "symmetry": "A", "relative_intensity": 13, "raman_active": true, "kinetic_energy": "As 67%, Ir 23%"}, {"frequency_cm-1": 208, "symmetry": "A", "relative_intensity": 4, "raman_active": true, "kinetic_energy": "As 71%, Ir 18%"}, {"frequency_cm-1": 215, "symmetry": "A", "relative_intensity": 12, "raman_active": true, "kinetic_energy": "As 71%, Ir 19%"}, {"frequency_cm-1": 249, "symmetry": "A", "relative_intensity": 20, "raman_active": true, "kinetic_energy": "Si 55%, As 37%"}, {"frequency_cm-1": 265, "symmetry": "A", "relative_intensity": 45, "raman_active": true, "kinetic_energy": "Si 91%", "motion": "stretches Ir–Si"}, {"frequency_cm-1": 297, "symmetry": "A", "relative_intensity": 48, "raman_active": true, "kinetic_energy": "Si 87%", "motion": "stretches Ir–Si"}, {"frequency_cm-1": 313, "symmetry": "A", "relative_intensity": 67, "raman_active": true, "kinetic_energy": "Si 86%", "motion": "stretches Ir–Si"}, {"frequency_cm-1": 327, "symmetry": "A", "relative_intensity": 20, "raman_active": true, "kinetic_energy": "Si 84%"}, {"frequency_cm-1": 338, "symmetry": "A", "relative_intensity": 23, "raman_active": true, "kinetic_energy": "Si 82%, As 17%"}, {"frequency_cm-1": 346, "symmetry": "A", "relative_intensity": 13, "raman_active": true, "kinetic_energy": "Si 87%", "motion": "stretches Ir–Si"}, {"frequency_cm-1": 350, "symmetry": "A", "relative_intensity": 47, "raman_active": true, "kinetic_energy": "Si 77%, As 22%"}, {"frequency_cm-1": 364, "symmetry": "A", "relative_intensity": 20, "raman_active": true, "kinetic_energy": "Si 80%, As 19%"}, {"frequency_cm-1": 378, "symmetry": "A", "relative_intensity": 22, "raman_active": true, "kinetic_energy": "Si 80%, As 20%"}, {"frequency_cm-1": 392, "symmetry": "A", "relative_intensity": 7, "raman_active": true, "kinetic_energy": "Si 82%, As 18%"}, {"frequency_cm-1": 395, "symmetry": "A", "relative_intensity": 72, "raman_active": true, "kinetic_energy": "Si 85%"}, {"frequency_cm-1": 402, "symmetry": "A", "relative_intensity": 53, "raman_active": true, "kinetic_energy": "Si 84%, As 15%"}, {"frequency_cm-1": 414, "symmetry": "A", "relative_intensity": 19, "raman_active": true, "kinetic_energy": "Si 87%", "motion": "stretches Ir–Si"}, {"frequency_cm-1": 416, "symmetry": "A", "relative_intensity": 51, "raman_active": true, "kinetic_energy": "Si 89%", "motion": "stretches Ir–Si"}, {"frequency_cm-1": 442, "symmetry": "A", "relative_intensity": 100, "raman_active": true, "kinetic_energy": "Si 87%", "motion": "stretches Ir–Si"}, {"frequency_cm-1": 499, "symmetry": "A", "relative_intensity": 15, "raman_active": true, "kinetic_energy": "Si 98%", "motion": "stretches Si–Si"}, {"frequency_cm-1": 518, "symmetry": "A", "relative_intensity": 5, "raman_active": true, "kinetic_energy": "Si 99%", "motion": "stretches Ir–Si and Si–Si"}]}, "structure": {"cell": {"a": 5.238, "b": 5.674, "c": 7.8, "alpha": 95.21, "beta": 93.18, "gamma": 109.23}, "sites": [["Ir", "1a", 0, 0, 0], ["Ir", "1a", 0.1196, 0.2443, 0.3828], ["Si", "1a", 0.1813, 0.7379, 0.8231], ["Si", "1a", 0.3413, 0.0176, 0.2135], ["Si", "1a", 0.4602, 0.2862, 0.6214], ["Si", "1a", 0.7108, 0.6155, 0.0764], ["Si", "1a", 0.7798, 0.2522, 0.1608], ["Si", "1a", 0.8189, 0.8866, 0.481], ["As", "1a", 0.3138, 0.3953, 0.891], ["As", "1a", 0.428, 0.6596, 0.2976], ["As", "1a", 0.6249, 0.975, 0.7415], ["As", "1a", 0.9145, 0.5299, 0.5617]], "relaxed_in": "r²SCAN", "starting_structure": "a calculated one from the Alexandria database"}, "ground_state": {"method": "r²SCAN", "program": "dft", "energy_above_hull_meV_per_atom": 75, "magnetic_order": "none"}, "notes_on_the_results": {"notes": ["The Born charges, as means over directions and each element's atoms, are −4.07 for Ir, 1.86 for Si and −0.75 for As. A line's dipole needn't follow from the mean Born charges, since their principal values run from −5.09 to −2.87 for Ir, from 0.70 to 3.08 for Si and from −1.59 to 0.05 for As.", "The remaining notes are on the crystal's structure and ground state.", "At its size, the gap in r²SCAN is typically 20 to 40% too narrow, by our tests, and can be under half the real one."]}, "run_times": {"this_property": ["r²SCAN DFPT Γ-point phonons, permittivity and Born charges with their ground state (12 atoms, 120 k-points, 432-point k-mesh for the density and further k-points of its own for the field's response): 8.8 min on 16 vCPUs (Intel Xeon)."]}}